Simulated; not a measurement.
{"material": "amorphous C₅₇H₃₁Si₁₂ at 1.929 g/cm³", "family": "covalent amorphous films", "design": {"base": "C", "second": "H", "second_percent": 31, "third": "Si", "third_percent": 12, "fourth": null, "fourth_percent": 0, "packing": 76}, "nominal_atomic_percent": {"C": 57.0, "H": 31.0, "Si": 12.0}, "method": "One cell of this glass, which learned potentials quenched from the melt and DFT then relaxed. One cell's values scatter about the glass's. Springs hindered gas molecules from forming while it was hot, and where there is Si they also hinder any O from bonding to C or H. The density is an input. So fast a quench leaves far more dangling bonds than a real film has, and the composition may really crystallise or unmix. VASP then calculated the cells in r²SCAN+rVV10 at one k-point, without spin. A cell counts as relaxed if no force is over 0.15 eV/Å. A learned potential proposes how the ions follow a strain or a field, and directions in which it slides are pinned. That can leave one cell's modulus a fifth too high. The moduli are Voigt's averages, an upper bound. Neighbours are counted within 0.4 Å of the sum of their covalent radii but not across four-membered rings, and their means are over the atoms other than hydrogen. The mean bond length averages each kind of bond's median, and leaves out bonds to hydrogen. The formation energy is from the elements' crystals and molecules, whose runs had their own cutoff and k-meshes, with no correction. The electrons' responses are plain r²SCAN's. The spectrum is of independent electrons on a finer mesh, with the empty bands raised by HSE06's shift. The index is at 633 nm, from ε∞ in a finite field, with that spectrum's dispersion. A defect's absorption can pull a cell's index below √ε∞.", "check_against_measurements": {"summary": "Against measurements on deposited films, at their measured densities, this method's mean error, and its root-mean-square error in a change, were: Young's modulus 15% high and 31% (9 cases, and 4 with no value); index 31% high and 76% (10 cases, and 7 with no value); dielectric constant κ 4% low and 23% (13 cases, and 1 with no value). Over amorphous materials of all sorts, they were 1% high and 2% for 50 bond lengths, and 1% high and 13% for 53 coordination numbers. The index did no better than predicting no change. No formation energy or thermal conductivity was compared.", "properties": {"Young's modulus": {"bar": "missed, with an error in a change of 31%, against a bar of 22% and 143% for predicting no change", "least_change_taken_as_resolved": "37%"}, "dielectric constant κ": {"bar": "missed, with an error in a change of 23%, against a bar of 15% and 40% for predicting no change", "least_change_taken_as_resolved": "27%"}, "mean bond length": {"bar": "missed, with an error in a change of 2.7% among films, against a bar of 2% and 22% for predicting no change", "least_change_taken_as_resolved": "4%"}, "mean coordination number": {"bar": "missed, with an error in a change of 13% (15% among films), against a bar of 10% and 69% for predicting no change", "least_change_taken_as_resolved": "17%"}}, "failed": {"refractive index": "an error in a change of 76%, against a bar of 3.5% and 18% for predicting no change"}}, "atoms_in_the_cell": {"C": 74, "H": 40, "Si": 16}, "density_g_per_cm3": 1.929, "youngs_modulus_gpa": 119.769, "mean_coordination": 3.422, "mean_bond_length_angstrom": 1.626, "formation_energy_ev_per_atom": 0.138, "pressure_gpa": 3.408, "bulk_modulus_gpa": 83.646, "shear_modulus_gpa": 47.476, "hse06_gap_between_levels_at_gamma_ev": 0.371, "failures": ["It gave no response to a field. Its gap in r²SCAN is under 0.25 eV, which is too narrow for a finite field."], "structure_from_the_learned_potential": {"cubic_cell_side_angstrom": 10.587, "positions_angstrom": {"C": [[8.165, 6.67, 7.972], [9.063, 8.631, 9.122], [6.691, 9.833, 1.77], [10.014, 10.573, 10.259], [2.27, 8.867, 3.872], [9.477, 2.249, 9.445], [8.084, 3.919, 7.629], [6.382, 10.574, 5.119], [2.021, 9.9, 2.995], [2.692, 6.663, 0.09], [4.615, 1.66, 8.268], [8.025, 2.494, 7.479], [2.718, 8.839, 9.39], [10.14, 8.389, 0.723], [6.759, 8.321, 6.205], [10.428, 7.571, 1.832], [9.543, 7.813, 10.165], [7.238, 1.981, 6.423], [1.398, 8.592, 5.039], [7.33, 4.688, 6.751], [5.912, 3.369, 3.838], [8.707, 1.677, 8.384], [0.205, 3.371, 1.02], [6.648, 6.962, 6.095], [8.596, 0.278, 8.246], [2.428, 2.625, 7.947], [7.209, 3.573, 1.395], [6.33, 7.936, 0.14], [7.799, 10.326, 7.2], [3.521, 1.906, 7.418], [6.521, 3.297, 0.06], [2.516, 3.153, 9.24], [10.327, 6.188, 1.868], [3.656, 3.318, 0.921], [2.353, 7.377, 9.405], [4.649, 2.113, 9.582], [6.628, 8.304, 1.598], [0.442, 2.049, 0.659], [8.299, 8.073, 8.059], [1.129, 2.737, 7.22], [9.897, 5.599, 0.584], [3.045, 10.423, 2.23], [1.437, 7.03, 6.997], [3.6, 2.905, 10.06], [5.518, 7.666, 2.384], [5.788, 1.922, 10.557], [7.167, 0.598, 6.248], [1.313, 1.471, 1.699], [4.432, 8.505, 2.695], [5.411, 6.274, 2.608], [10.409, 9.771, 0.752], [3.342, 8.029, 3.465], [10.043, 4.226, 0.241], [2.78, 1.062, 1.46], [9.486, 3.657, 9.64], [2.126, 8.22, 6.349], [3.937, 2.068, 1.796], [9.413, 6.417, 10.11], [7.64, 8.906, 7.14], [5.821, 9.212, 5.492], [5.401, 10.557, 1.672], [3.181, 6.652, 3.561], [4.333, 9.864, 2.209], [9.235, 10.023, 9.197], [1.804, 6.679, 8.407], [8.808, 4.477, 8.722], [1.791, 5.86, 6.096], [8.811, 5.858, 8.932], [5.312, 1.44, 1.389], [4.18, 5.842, 3.092], [4.058, 9.152, 8.695], [10.224, 1.409, 10.286], [7.365, 6.088, 6.929], [0.134, 5.524, 3.142]], "H": [[4.71, 9.741, 9.336], [7.826, 5.341, 3.283], [8.278, 3.735, 1.29], [0.186, 8.06, 2.731], [2.389, 7.244, 0.961], [4.403, 4.097, 1.071], [7.593, 7.879, 1.889], [4.591, 8.243, 8.416], [6.498, 1.183, 10.173], [3.586, 10.424, 5.567], [5.396, 8.705, 4.637], [2.91, 0.844, 0.39], [3.772, 6.508, 0.176], [2.763, 9.177, 10.427], [4.003, 4.783, 3.144], [1.681, 3.722, 9.623], [5.271, 8.069, 10.536], [2.707, 3.775, 1.201], [3.17, 7.96, 6.157], [2.873, 5.695, 6.209], [10.212, 9.26, 6.831], [8.755, 5.43, 5.134], [4.973, 3.624, 6.295], [7.239, 3.303, 9.844], [4.991, 9.376, 6.186], [1.588, 5.638, 8.638], [0.351, 7.194, 6.959], [6.579, 6.893, 10.53], [2.216, 5.686, 0.147], [1.92, 9.429, 8.931], [7.446, 10.233, 1.081], [6.874, 8.563, 10.03], [5.827, 4.096, 10.392], [5.974, 6.544, 5.353], [5.525, 0.646, 4.946], [0.669, 7.786, 4.81], [3.902, 9.736, 7.794], [0.295, 2.675, 7.907], [5.449, 1.075, 7.909], [2.147, 9.091, 7.002]], "Si": [[9.885, 2.317, 4.307], [4.197, 2.524, 3.717], [0.189, 9.922, 5.649], [1.006, 1.553, 5.739], [0.457, 10.579, 2.313], [6.311, 3.463, 5.679], [0.972, 4.213, 6.062], [1.664, 5.834, 4.157], [9.804, 4.645, 4.481], [0.845, 3.035, 2.694], [6.585, 4.797, 2.708], [6.709, 2.19, 2.578], [9.452, 0.072, 3.937], [3.32, 1.293, 5.614], [7.299, 0.086, 3.406], [2.335, 3.656, 4.267]]}}, "structure_relaxed_by_dft": {"cubic_cell_side_angstrom": 10.587, "positions_angstrom": {"C": [[8.141, 6.667, 7.976], [9.056, 8.627, 9.124], [6.706, 9.873, 1.715], [10.034, 10.569, 10.25], [2.309, 8.905, 3.905], [9.475, 2.249, 9.451], [8.077, 3.916, 7.629], [6.364, 10.584, 5.097], [2.039, 9.905, 2.996], [2.696, 6.681, 0.139], [4.593, 1.643, 8.244], [8.025, 2.493, 7.476], [2.776, 8.844, 9.424], [10.169, 8.376, 0.709], [6.754, 8.323, 6.191], [10.463, 7.575, 1.827], [9.534, 7.806, 10.167], [7.243, 1.982, 6.407], [1.423, 8.59, 5.066], [7.326, 4.686, 6.738], [5.918, 3.393, 3.83], [8.704, 1.678, 8.384], [0.19, 3.366, 1.052], [6.638, 6.962, 6.08], [8.592, 0.277, 8.242], [2.393, 2.571, 7.932], [7.184, 3.576, 1.37], [6.336, 7.96, 0.122], [7.792, 10.329, 7.189], [3.493, 1.871, 7.387], [6.502, 3.304, 0.028], [2.476, 3.114, 9.222], [10.312, 6.193, 1.899], [3.628, 3.323, 0.901], [2.369, 7.388, 9.443], [4.627, 2.107, 9.559], [6.66, 8.339, 1.573], [0.446, 2.056, 0.661], [8.28, 8.071, 8.063], [1.087, 2.693, 7.206], [9.858, 5.597, 0.617], [3.079, 10.436, 2.245], [1.434, 7.032, 7.036], [3.573, 2.897, 10.041], [5.564, 7.705, 2.383], [5.777, 1.928, 10.528], [7.163, 0.604, 6.232], [1.328, 1.459, 1.697], [4.478, 8.54, 2.71], [5.451, 6.317, 2.608], [10.458, 9.751, 0.721], [3.397, 8.069, 3.496], [10.011, 4.223, 0.273], [2.793, 1.063, 1.454], [9.474, 3.658, 9.655], [2.128, 8.232, 6.393], [3.926, 2.077, 1.778], [9.38, 6.411, 10.131], [7.631, 8.906, 7.134], [5.813, 9.222, 5.488], [5.415, 10.575, 1.632], [3.224, 6.698, 3.602], [4.363, 9.883, 2.219], [9.239, 10.021, 9.191], [1.799, 6.691, 8.453], [8.794, 4.475, 8.727], [1.806, 5.859, 6.148], [8.786, 5.854, 8.945], [5.304, 1.449, 1.368], [4.219, 5.89, 3.102], [4.103, 9.134, 8.693], [10.227, 1.41, 10.29], [7.353, 6.086, 6.923], [0.107, 5.573, 3.189]], "H": [[4.764, 9.761, 9.295], [7.851, 5.332, 3.274], [8.249, 3.752, 1.253], [0.254, 8.071, 2.714], [2.367, 7.263, 1.005], [4.374, 4.11, 1.051], [7.638, 7.93, 1.859], [4.638, 8.213, 8.445], [6.492, 1.189, 10.142], [3.538, 10.392, 5.471], [5.369, 8.703, 4.651], [2.91, 0.807, 0.388], [3.781, 6.547, 0.246], [2.864, 9.161, 10.468], [4.031, 4.832, 3.139], [1.631, 3.677, 9.598], [5.267, 8.079, 10.548], [2.673, 3.765, 1.197], [3.185, 7.985, 6.231], [2.898, 5.703, 6.244], [10.121, 9.147, 6.801], [8.697, 5.318, 5.105], [4.981, 3.595, 6.327], [7.23, 3.309, 9.818], [4.995, 9.401, 6.197], [1.564, 5.651, 8.688], [0.341, 7.184, 6.987], [6.596, 6.916, 10.511], [2.229, 5.695, 0.192], [1.974, 9.465, 9.005], [7.471, 10.279, 1.036], [6.854, 8.598, 9.996], [5.803, 4.105, 10.358], [5.956, 6.543, 5.341], [5.501, 0.654, 4.929], [0.752, 7.745, 4.793], [3.921, 9.675, 7.768], [0.258, 2.66, 7.902], [5.436, 1.062, 7.892], [2.114, 9.112, 7.042]], "Si": [[9.881, 2.252, 4.286], [4.167, 2.588, 3.708], [0.134, 9.854, 5.664], [0.936, 1.467, 5.771], [0.473, 10.543, 2.282], [6.312, 3.459, 5.676], [0.993, 4.197, 6.073], [1.687, 5.883, 4.19], [9.827, 4.599, 4.517], [0.836, 2.959, 2.721], [6.596, 4.815, 2.696], [6.716, 2.217, 2.581], [9.457, 10.561, 3.893], [3.262, 1.275, 5.557], [7.303, 0.118, 3.402], [2.308, 3.726, 4.231]]}}, "run_times": ["melt and quenches on learned NEPs in LAMMPS, and an anneal on PET-MAD-S 1.6, 6 runs (128 to 130 atoms): 4,321 to 5,590 s each on 4 vCPUs (Intel Xeon).", "r²SCAN+rVV10 relaxation in VASP, 5 runs (128 to 130 atoms): 338 to 735 s each on 16 vCPUs (AMD EPYC, Intel Xeon).", "r²SCAN response to a field in VASP, with no result, 2 runs: 60 to 104 s each on 16 vCPUs (AMD EPYC, Intel Xeon).", "r²SCAN+rVV10 elastic constants in VASP, 5 runs (128 to 130 atoms): 651 to 1,120 s each on 16 vCPUs (AMD EPYC, Intel Xeon).", "HSE06 levels in VASP, 3 runs (128 to 130 atoms): 78 to 114 s each on 16 vCPUs (AMD EPYC, Intel Xeon).", "r²SCAN optical spectrum in VASP, 3 runs (128 to 130 atoms): 369 to 629 s each on 16 vCPUs (AMD EPYC).", "r²SCAN response to a field in VASP (128 atoms): 2,878 s on 16 vCPUs (AMD EPYC).", "r²SCAN+rVV10 force constants in VASP (128 atoms): 2,181 s on 16 vCPUs (AMD EPYC)."]}